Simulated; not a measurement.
{"formula": "Zr2CuAl", "space_group": "P4/mmm", "property": "orbital make-up of the electronic states", "method": {"name": "r²SCAN, with Löwdin's projections of the states", "program": "our DFT code", "known_error": "In our tests on 61 crystals, our DFT code and VASP agreed within 0.05 eV on a centre and 1 point on a share nine times in ten, but another choice of orbitals often changes a share by 10 to 60% of itself, and typically moves a centre by 0.1 eV, or by 0.3 for an early metal's d and 0.7 for a metal's p."}, "notes": ["Our DFT code projects the states on free atoms' orbitals, made orthogonal by Löwdin's method, and our own script averages over energy, so counts and shares are approximate.", "A shell's centre is the mean energy of the middle 80% of its filled states, over all its element's atoms, and its marks are the means around their 10% and 90% points. Its count includes its share of the bonds, so a formally empty shell has one too.", "Energies are from the Fermi level, and states are counted down to −12 eV, or −17 for Zr 4d and Al 3p. A shell may have gaps between its marks, so its centre is a mean and needn't be a level. Weight in a distant band can pull a mark far out, and the centre too.", "Densities of states are of both spins, and are converged to about 5%, except beside narrow peaks and in dips. Those at the Fermi level are averaged over about 0.1 eV, so beside a steep edge they take in its tail.", "The rest of the states lies in shells that aren't named, such as most elements' outer s, or in no orbital, as between the atoms. Most metals' empty p shells aren't projected on, so their neighbours' counts and shares take in part of that weight."], "structure": {"cell": {"a": 3.057, "c": 7.73}, "sites": [["Zr", "2g", 0, 0, 0.2369], ["Cu", "1c", 0.5, 0.5, 0], ["Al", "1d", 0.5, 0.5, 0.5]], "relaxed_in": "r²SCAN", "starting_structure": "a calculated one from the Alexandria database"}, "values": {"filled_shells": {"Zr 4d": {"electrons_per_atom": 3.2, "centre_eV": -1.88, "lower_mark_eV": -4.5, "upper_mark_eV": -0.3}, "Cu 3d": {"electrons_per_atom": 9.6, "centre_eV": -3.39, "lower_mark_eV": -3.9, "upper_mark_eV": -2.4}, "Al 3p": {"electrons_per_atom": 2.3, "centre_eV": -2.69, "lower_mark_eV": -5.9, "upper_mark_eV": -0.9}}, "states_at_the_fermi_level_per_eV_per_atom": 0.55, "mean_states_per_eV_per_atom_in_ranges_from_the_fermi_level": {"−1.5 to 0 eV": 0.76, "−0.3 to 0 eV": 0.59, "0 to 0.3 eV": 0.57, "0 to 1.5 eV": 0.65}, "shares_at_the_fermi_level_percent": {"Zr 4d": 80, "Al 3p": 5, "Cu 3d": 5, "the rest": 10}, "states_at_the_fermi_level_per_eV_per_atom_of_its_element": {"Zr 4d": 0.87, "Cu 3d": 0.1, "Al 3p": 0.12}}, "ground_state": {"method": "r²SCAN", "program": "our DFT code", "energy_above_hull_meV_per_atom": 64, "magnetic_order": "none"}, "notes_on_the_results": {"notes": ["Within 1.5 eV of the Fermi level the density of states, per eV and atom and averaged over about 0.1 eV, is highest (1.09) at +0.50 eV. It stays above half of that from +0.03 to +0.97 eV. Within 1.5 eV of the Fermi level it is lowest (0.30) at +1.40 eV."]}, "run_times": {"this_property": ["Our DFT code, r²SCAN single point with density of states (4 atoms, 720 k-points, 3,969-point k-mesh for the density of states): 16 s on 4 vCPUs (AMD EPYC)."]}}